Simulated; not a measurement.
{"formula": "Ti3Cu4Si4", "space_group": "Immm", "property": "magnetic ground state among collinear orders", "method": {"name": "r²SCAN", "program": "dft", "known_error": "On metals with no moment on V to Ni or in an f shell in our tests, it told rightly whether a magnet has a net moment or is an antiferromagnet in 4 of 7, gave moments to 7 of 18 that have no magnetic order, and made weak magnets' moments several times too large. Its competing phases and elements may have used any of our builds. Put on one zero, their energies agreed within 0.13 meV per atom in nine of ten, but about one magnetic run in fifty ended in another state."}, "notes": ["The moments are spins alone, and a site's is that within a sphere whose radius is about 0.4 of its atom's shortest bond.", "A label such as Ti1 counts that element's sites, in the structure's order."], "caution": "Some of these results are doubtful; see the notes after them.", "structure": {"cell": {"a": 3.765, "b": 6.336, "c": 12.487}, "sites": [["Ti", "2a", 0, 0, 0], ["Ti", "4j", 0.5, 0, 0.3813], ["Cu", "8l", 0, 0.3044, 0.3269], ["Si", "4h", 0, 0.1915, 0.5], ["Si", "4i", 0, 0, 0.2174]], "relaxed_in": "r²SCAN", "starting_structure": "a calculated one from the Alexandria database"}, "values": {"magnetic_order": "ferromagnetic", "kind_of_order_is_decided_in_this_method": true, "net_moment_μB_per_formula_unit": 1.31, "magnetisation_T": 0.1, "site_moments_μB": {"Ti1": 0.43, "Ti2": 0.31}, "spin_polarisation_at_fermi_level_percent": -1, "list_of_orders": [{"order": "parallel spins", "energy_meV_per_magnetic_atom": 0}, {"order": "spins opposed in all of the Ti2–Ti2 pairs at 4.93 Å (0.2 μB on Ti)", "energy_meV_per_magnetic_atom": 6.9}, {"order": "no moments", "energy_meV_per_magnetic_atom": 10.6}]}, "ground_state": {"method": "r²SCAN", "program": "dft", "energy_above_hull_meV_per_atom": 21}, "notes_on_the_results": {"notes": ["By their coarse meshes of k-points, the list's energies can be several meV off.", "The polarisation is averaged over about 0.1 eV, and is negative since it favours the minority spin.", "DFT often gives a metal weak moments that the real one lacks, so this one's may not be real.", "This is the lowest state found from 13 collinear starts. The list's distances and energies, per Ti, are from rougher runs with fewer k-points, on the structure relaxed from parallel spins. With the full k-points, and relaxed only where that promised a gain, the best other state lies 7.2 meV per Ti higher."]}}